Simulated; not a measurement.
{"formula": "K2Cu3US5", "space_group": "Cmcm", "property": "lattice thermal conductivity", "of": {"temperature_K": 600}, "method": {"name": "the phonons' Boltzmann equation with three-phonon, four-phonon and isotope scattering but none by electrons or spins, and wave-like tunnelling between branches, on forces from r²SCAN", "program": "The DFT code, phono3py 4.13 and FourPhonon 1.3, with our own scripts for the force constants", "known_error": "In our tests near 300 K, some in PBEsol, crystals that were too anharmonic for this method or had imaginary modes came out at 0.3 to 4 times the measured value."}, "notes": ["The forces are those of the antiferromagnetic state that was calculated, at 0 K. Heat that the spins carry is left out, and so is their scattering of phonons. That scattering would lower the lattice's part, above all where the spins are disordered. In r²SCAN the crystal has no gap, or one of under 0.1 eV. Heat that electrons carry, which is most of a good metal's, is left out, and so is their scattering of phonons. In our test, InAs, InSb and black phosphorus, whose calculated gaps are under 0.1 eV, came within 13% of their measured conductivities. Cu, TiC and θ-TaN came within 15% of the lattice's part in published calculations that have that scattering, but W was 4 times as high. Al was about 2 to 3.5 times as high as published even without it. TiN, HfN, TaC and NbC, which were checked for their high values, were 4 to 9 times as high as published lattice parts.", "An element's sites are numbered in the order in which the structure lists them.", "The supercells' electrons are smeared by 0.2 eV, which weakens any anomaly that comes from the Fermi surface.", "Wavevectors q are in the reciprocal axes of the conventional cell.", "The vibrations are calculated without spin–orbit coupling, which can shift them with such heavy atoms.", "The remaining notes are on the crystal's structure and ground state.", "A partly filled 5f shell has several states in r²SCAN, and a calculation can end in one that is up to 0.1 eV per atom above the lowest, with another gap and another ranking of the magnetic orders.", "The ground state's moments on uranium are the spins alone, without the orbital moments that spin–orbit coupling brings. The real moments on uranium, and their order, may be quite different, or they may vanish.", "r²SCAN puts the filled 5f levels of uranium too high and the empty ones too low, which can close a gap.", "r²SCAN can give a metal moments that are too large, or that the real one lacks, and can choose the wrong order."], "caution": "Some of these results are doubtful; see the notes after them.", "values": {"conductivity_W_per_m_K": null}, "structure": {"cell": {"a": 3.927, "b": 13.953, "c": 17.661}, "sites": [["K", "8f", 0, 0.264, 0.1322], ["Cu", "4c", 0, 0.0531, 0.25], ["Cu", "8f", 0, 0.4593, 0.6454], ["U", "4a", 0, 0, 0], ["S", "4c", 0, 0.6442, 0.25], ["S", "8f", 0, 0.0534, 0.6435], ["S", "8f", 0, 0.3751, 0.5324]], "relaxed_in": "r²SCAN", "starting_structure": "a measured one from the Crystallography Open Database"}, "ground_state": {"method": "r²SCAN", "program": "dft", "energy_above_hull_meV_per_atom": 0, "magnetic_order": "antiferromagnetic", "kind_of_order_is_decided_in_this_method": false}, "notes_on_the_results": {"notes": ["The conductivity isn't settled, since in displacements as large as thermal motion's at 600 K the cubic forces are 32.4% of the harmonic ones, and we trust force constants of the lattice at rest only up to 30%. The fitted force constants give no imaginary phonon.", "Its phonons' widths are on average 9.2% of their frequencies, where we trust this perturbation theory only up to 8%. Without four-phonon scattering, whose calculated rates are unsure once they are so high, the mean width would be 5.0%. The solution itself came to 0.72 W/(m K), as a mean over directions. That and the figures below may be far off, and count as no values. In our tests, crystals that were too anharmonic mostly came out at 0.4 to 0.9 times their measured conductivities, but CuI at 4 times. The force constants were fitted to the forces in 30 randomly displaced supercells, without the long-range forces of Born charges, which need a gap.", "By direction, the solution came to 1.18 W/(m K) along a, 0.39 along b and 0.58 along c.", "The heat capacity is 1.85 MJ/(m³ K). In displacements as large as classical thermal motion's, the cubic forces are 32% of the harmonic ones. The strongest bonds set that figure, which says little of a loosely held atom. Over all the modes, most of which carry little heat, the phonons' widths are on average 9.2% of their frequencies, and would be 5.0% without four-phonon scattering. Four-phonon collisions make 25% of the scattering of those that carry the heat.", "Half of the heat is carried by phonons below 44 cm⁻¹, and nine tenths below 74, in a spectrum that reaches 301 and whose widest gap runs from 142 to 209. Half is carried by free paths of over 6.8 nm, in modes that hold 1.3% of the heat capacity. Half is carried by phonons that are faster than 1.8 km/s, and half by those that live longer than 3.9 ps. These medians follow whichever modes still carry the heat, so more scattering can raise them. Those figures are of the mean over directions. In the worst one, half of the heat is carried by modes that hold 0.13% of the heat capacity, and the carriers' velocities have a median component that way of 1.5 km/s, and their lifetimes a median of 8.5 ps. In the best, those are 1.5%, 1.5 km/s and 3.5 ps.", "By frequency, 46% of the heat is carried below 40 cm⁻¹, and from there, in steps of 20 cm⁻¹, the shares are 30, 15, 3 and 2%, with 3% above 120. By branch, counted from the lowest at each wavevector, the first 6 carry 15, 18, 15, 14, 16 and 5%, and the other 60 together 16%.", "These are the 8 modes with the largest shares of the heat on this mesh of 270 wavevectors, each with its number of equivalent wavevectors, its frequency, speed and lifetime, and their joint share: branch 3 at q = (0, 1/3, 0), ×2, 25 cm⁻¹, 2.9 km/s, 16 ps, 3.8%; branch 3 at q = (1/15, 0, 0), ×2, 26 cm⁻¹, 4.6 km/s, 10 ps, 3.6%; branch 5 at q = (0, 0, 1/3), ×2, 27 cm⁻¹, 4.0 km/s, 9.6 ps, 3.2%; branch 2 at q = (1/15, 1/3, 0), ×4, 21 cm⁻¹, 2.1 km/s, 16 ps, 2.8%; branch 1 at q = (1/15, 1/3, 1/3), ×8, 23 cm⁻¹, 1.8 km/s, 8.7 ps, 2.0%; branch 2 at q = (0, 1/3, 1/3), ×4, 21 cm⁻¹, 2.0 km/s, 12 ps, 2.0%; branch 4 at q = (1/15, 1/3, 0), ×4, 34 cm⁻¹, 3.5 km/s, 4.1 ps, 2.0%; branch 5 at q = (1/15, 1/3, 1/3), ×8, 39 cm⁻¹, 2.8 km/s, 3.5 ps, 1.9%. The modes nearest Γ also stand for the longer waves that the mesh misses, so their shares, and those of the lowest frequencies, depend on the mesh. The four-phonon rates are sampled at random, so the lifetime and share of a mode that is scattered mostly that way can be far off.", "It would be 40% higher without four-phonon scattering, the same with one isotope of each element, and 1% lower by relaxation times, which treat every collision as resisting the flow. Tunnelling between modes gives 23% of it, or 0.16 W/(m K), which is left out of the shares of the heat above. Our own correction for the longest sound waves, which phono3py's mesh samples poorly, gives 10% of the conductivity. In grains of 100 nm, whose walls scatter every phonon, it is 0.65 W/(m K), or 90% as much. That includes 0.16 W/(m K) of tunnelling, which was calculated again with the walls' scattering added to the modes' widths. Of the heat in those grains, tunnelling aside, half is carried below 48 cm⁻¹ and nine tenths below 78, and the lowest three branches carry 47%. With tunnelling, the conductivity within such a grain is 1.09 W/(m K) along a, 0.33 along b and 0.53 along c. Tunnelling isn't calculated again for the mean values without four-phonon scattering and with one isotope of each element, but is held at 0.16 W/(m K).", "By the fitted force constants, the lowest optical mode at Γ is 28 cm⁻¹, moving the atoms mostly along b, with 52% of its kinetic energy on U, 21% on S (13% on S3), 14% on Cu (14% on Cu2) and 13% on K; and the lowest mode of the waves that double the cell, at q = (0, 0, 1/2), is 17 cm⁻¹, moving the atoms mostly along b, with 39% of its kinetic energy on U, 26% on Cu (18% on Cu2), 24% on S (10% on S3) and 12% on K. Under 40 cm⁻¹ the fit can be off by tens of cm⁻¹, and can hide a weak instability. A mode can be low because its atoms are heavy, so these shares needn't show which atom is held most loosely.", "At 600 K its phonons are strongly damped. Heat then also shifts their frequencies, which is left out, and can change the value by a third or more.", "A separate calculation of its harmonic spectrum, by frozen waves, found no imaginary mode at its own wavevectors.", "The remaining notes are on the crystal's structure and ground state.", "The magnetic order is undecided, since the lowest states are too close to rank with confidence."]}, "run_times": {"this_property": ["Drawing of randomly displaced supercells: 2 s on 4 vCPUs (AMD EPYC).", "r²SCAN single point, 31 runs (spin-polarised): from 3.9 min (176 atoms, 2×2×2 k-mesh) to 41 min (220 atoms, 2×2×2 k-mesh) on 16 vCPUs, summing to 6.2 h.", "r²SCAN single point, 5 runs (spin-polarised): from 5.8 min (176 atoms, 2×2×2 k-mesh) to 19 min (220 atoms, 12 k-points) on 32 vCPUs (Intel Xeon), summing to 58 min.", "phono3py and FourPhonon, phonon Boltzmann transport with three-phonon scattering and randomly sampled four-phonon processes, after a fit of force constants to given forces (22 atoms, 270 three-phonon q-points): 3.4 min on 16 vCPUs (AMD EPYC).", "Together these used 132 vCPU-hours."]}}